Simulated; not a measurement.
{"series": "Selective deposition: each inhibitor on Cu₂O(100) with 5.6 bridging OH per nm² (a model of copper's native oxide)", "what_changes": "the inhibitor", "about": "These values are gathered from the members' own records, and the series may have further members that aren't given here. A pair of members is compared in the methods that have both. The methods disagree on it if two put it in opposite orders, each by more than any stated margin, and it's otherwise too close to tell if one is within that margin. Signs are counted likewise. A percentage is null where the mean size is within the margin. Agreement between methods doesn't show that they're right.", "quantities": [{"quantity": "the whole molecule's adsorption energy, in eV", "methods_and_checks": ["Plane-wave PAW DFT on slabs in the DFT code. Learned potentials proposed the structures, r²SCAN+rVV10 converged them, and any other method is a single point on those. Energies have no zero-point terms. The fastest of the searched reactions is taken for each member, by transition-state theory at 250 °C and 10 Pa, so its sort can change along the series. No rate can exceed the gas's collisions with a site. A star marks what is bound to the surface, and an amorphous face is one small patch, whose sites may not be typical. A product can fall back until its by-product leaves, or until a further step uses it up, which is assumed to take a second. An H atom that splits off an arriving molecule on a metal is assumed not to return. This method's transition states missed our check against measurements: r²SCAN+rVV10 put 18 of 19, mostly of small molecules on silicon and metals, lower against the gas than experiments do, and was off by 0.38 eV on average (76% of their mean size, or 3.7 decades in a rate at 250 °C), and rev-vdW-DF2 by 0.30 eV (59%). A second check judged r²SCAN+rVV10's mean errors by pass marks that we fixed beforehand. Its measurements are mostly of small molecules, and its desorptions mostly of weakly bound ones, near 200 K. The 55 free-energy barriers to desorption from metals were 22% off, mostly too high, which passes, but is no better than guessing one value for all (rev-vdW-DF2 was 30% off, mostly too low, and misses). Without Au and Ag r²SCAN+rVV10's error is 32%, which would miss. The 31 on bare oxides and graphite were 18% off, which passes (rev-vdW-DF2 was 29% off, and misses). The 20 prefactors of desorption were 1.5 decades off, mostly too high, which only just passes, but is no better than guessing one value for all. The 16 free-energy barriers to a first reaction on metals were 26% off, mostly too low, which misses (rev-vdW-DF2 was 26% off, mostly too low, and misses). The 14 free-energy barriers to a layer's decomposition on metals were 51% off, mostly too high, which misses, and is no better than guessing one value for all (rev-vdW-DF2 was 50% off, and misses). The worst was four times too high, in a perfect layer that left its fragments no free site, and 3 more layers gave no value. The 10 chances that a precursor reacts at a collision were 4.2 decades off, too high in 8, which misses, and is no better than guessing one value for all (rev-vdW-DF2 was 4.0 decades off, too high in 8, and misses). About half of those references are our estimates from the dose that saturates a face, whereas the calculation is for its best site. The 12 chances that H₂ or CH₄ reacts at a collision with a metal were 1.6 decades off, too high in 12, which passes (rev-vdW-DF2 was 1.0 decades off, too high in 10, and passes). The 43 full layers' densities were 27% off, which misses. On metals the outcome was right for 42 of 43 molecules that react on heating, and 18 of 27 that leave whole, which misses. Another 5 of its slowest cases hadn't ended. No rate was checked for a precursor of Mo, Ru or Hf, on a native oxide, or for any precursor on a layer. These are calculated steps on ideal slabs, and no forecast of whether or where a film grows, even where the methods agree. A rule that we built on such steps called 22 of 50 published cases of selective deposition rightly (44%), where always saying “no selectivity” gets 25."], "members": [{"member": "AcOH [acetic acid]", "r²SCAN+rVV10": -0.94, "rev-vdW-DF2": -0.79, "optB88-vdW": -0.9, "HSE06-D3(BJ)": -0.89}, {"member": "BuPO₃H₂ [butylphosphonic acid]", "r²SCAN+rVV10": -1.66, "rev-vdW-DF2": -1.38, "optB88-vdW": -1.58, "HSE06-D3(BJ)": -1.69}, {"member": "BuSH [butanethiol]", "r²SCAN+rVV10": -0.78, "rev-vdW-DF2": -0.67, "optB88-vdW": -0.83, "HSE06-D3(BJ)": -0.86}, {"member": "EtOH [ethanol]", "r²SCAN+rVV10": -0.78, "rev-vdW-DF2": -0.67, "optB88-vdW": -0.76, "HSE06-D3(BJ)": -0.74}, {"member": "Hacac [acetylacetone (enol)]", "r²SCAN+rVV10": -0.9, "rev-vdW-DF2": -0.75, "optB88-vdW": -0.92, "HSE06-D3(BJ)": -0.91}, {"member": "Si(nPr)(OMe)₃ [trimethoxy(propyl)silane]", "r²SCAN+rVV10": -1.13, "rev-vdW-DF2": -0.92, "optB88-vdW": -1.18, "HSE06-D3(BJ)": -1.2}, {"member": "SiMe₂(NMe₂)₂ [bis(dimethylamino)dimethylsilane]", "r²SCAN+rVV10": -1.06, "rev-vdW-DF2": -0.87, "optB88-vdW": -1.11, "HSE06-D3(BJ)": -1.1}, {"member": "SiMe₃(NMe₂) [(dimethylamino)trimethylsilane]", "r²SCAN+rVV10": -0.97, "rev-vdW-DF2": -0.84, "optB88-vdW": -1.04, "HSE06-D3(BJ)": -1.06}, {"member": "aniline", "r²SCAN+rVV10": -0.91, "rev-vdW-DF2": -0.76, "optB88-vdW": -0.91, "HSE06-D3(BJ)": -0.97}, {"member": "butanal", "r²SCAN+rVV10": -0.75, "rev-vdW-DF2": -0.63, "optB88-vdW": -0.76, "HSE06-D3(BJ)": -0.75}, {"member": "hexyne [3-hexyne]", "r²SCAN+rVV10": -0.8, "rev-vdW-DF2": -0.64, "optB88-vdW": -0.81, "HSE06-D3(BJ)": -0.84}, {"member": "pyridine", "r²SCAN+rVV10": -0.77, "rev-vdW-DF2": -0.65, "optB88-vdW": -0.78, "HSE06-D3(BJ)": -0.79}], "agreement": {"margin": 0.03, "all methods": {"on_each_member's_sign": {"agree": 12, "disagree": 0}, "on_each_pair's_order": {"agree": 50, "disagree": 0, "too_close_to_tell": 16}}, "rev-vdW-DF2 against r²SCAN+rVV10": {"on_each_member's_sign": {"agree": 12, "disagree": 0}, "on_each_pair's_order": {"agree": 52, "disagree": 0, "too_close_to_tell": 14}, "mean_difference": 0.157, "mean_absolute_difference_as_percent_of_the_mean_size": 16.4, "mean_absolute_difference_in_changes_between_members_as_percent_of_their_mean_size": 21.2}, "optB88-vdW against r²SCAN+rVV10": {"on_each_member's_sign": {"agree": 12, "disagree": 0}, "on_each_pair's_order": {"agree": 53, "disagree": 0, "too_close_to_tell": 13}, "mean_difference": -0.0108, "mean_absolute_difference_as_percent_of_the_mean_size": 3.6, "mean_absolute_difference_in_changes_between_members_as_percent_of_their_mean_size": 19.5}, "HSE06-D3(BJ) against r²SCAN+rVV10": {"on_each_member's_sign": {"agree": 12, "disagree": 0}, "on_each_pair's_order": {"agree": 52, "disagree": 0, "too_close_to_tell": 14}, "mean_difference": -0.0292, "mean_absolute_difference_as_percent_of_the_mean_size": 4.6, "mean_absolute_difference_in_changes_between_members_as_percent_of_their_mean_size": 20.7}}}, {"quantity": "the energy of the fastest reaction's top, from the reactants, in eV", "methods_and_checks": ["Plane-wave PAW DFT on slabs in the DFT code. Learned potentials proposed the structures, r²SCAN+rVV10 converged them, and any other method is a single point on those. Energies have no zero-point terms. The fastest of the searched reactions is taken for each member, by transition-state theory at 250 °C and 10 Pa, so its sort can change along the series. No rate can exceed the gas's collisions with a site. A star marks what is bound to the surface, and an amorphous face is one small patch, whose sites may not be typical. A product can fall back until its by-product leaves, or until a further step uses it up, which is assumed to take a second. An H atom that splits off an arriving molecule on a metal is assumed not to return. This method's transition states missed our check against measurements: r²SCAN+rVV10 put 18 of 19, mostly of small molecules on silicon and metals, lower against the gas than experiments do, and was off by 0.38 eV on average (76% of their mean size, or 3.7 decades in a rate at 250 °C), and rev-vdW-DF2 by 0.30 eV (59%). A second check judged r²SCAN+rVV10's mean errors by pass marks that we fixed beforehand. Its measurements are mostly of small molecules, and its desorptions mostly of weakly bound ones, near 200 K. The 55 free-energy barriers to desorption from metals were 22% off, mostly too high, which passes, but is no better than guessing one value for all (rev-vdW-DF2 was 30% off, mostly too low, and misses). Without Au and Ag r²SCAN+rVV10's error is 32%, which would miss. The 31 on bare oxides and graphite were 18% off, which passes (rev-vdW-DF2 was 29% off, and misses). The 20 prefactors of desorption were 1.5 decades off, mostly too high, which only just passes, but is no better than guessing one value for all. The 16 free-energy barriers to a first reaction on metals were 26% off, mostly too low, which misses (rev-vdW-DF2 was 26% off, mostly too low, and misses). The 14 free-energy barriers to a layer's decomposition on metals were 51% off, mostly too high, which misses, and is no better than guessing one value for all (rev-vdW-DF2 was 50% off, and misses). The worst was four times too high, in a perfect layer that left its fragments no free site, and 3 more layers gave no value. The 10 chances that a precursor reacts at a collision were 4.2 decades off, too high in 8, which misses, and is no better than guessing one value for all (rev-vdW-DF2 was 4.0 decades off, too high in 8, and misses). About half of those references are our estimates from the dose that saturates a face, whereas the calculation is for its best site. The 12 chances that H₂ or CH₄ reacts at a collision with a metal were 1.6 decades off, too high in 12, which passes (rev-vdW-DF2 was 1.0 decades off, too high in 10, and passes). The 43 full layers' densities were 27% off, which misses. On metals the outcome was right for 42 of 43 molecules that react on heating, and 18 of 27 that leave whole, which misses. Another 5 of its slowest cases hadn't ended. No rate was checked for a precursor of Mo, Ru or Hf, on a native oxide, or for any precursor on a layer. These are calculated steps on ideal slabs, and no forecast of whether or where a film grows, even where the methods agree. A rule that we built on such steps called 22 of 50 published cases of selective deposition rightly (44%), where always saying “no selectivity” gets 25."], "members": [{"member": "BuPO₃H₂ [butylphosphonic acid]", "note": "OH* + BuPO₃H₂ → O₂P(OH)Bu* + H₂O.", "r²SCAN+rVV10": -1.17, "rev-vdW-DF2": -0.89, "optB88-vdW": -1.07, "HSE06-D3(BJ)": -1.12}, {"member": "BuSH [butanethiol]", "note": "OH* + BuSH → SBu* + H₂O.", "r²SCAN+rVV10": -0.26, "rev-vdW-DF2": -0.1, "optB88-vdW": -0.22, "HSE06-D3(BJ)": -0.21}, {"member": "EtOH [ethanol]", "note": "OH* + EtOH → OEt* + H₂O. Its top is that of an earlier step, on the one way that DFT traced back from its path's start, and another way might be lower.", "r²SCAN+rVV10": -0.05, "rev-vdW-DF2": 0.07, "optB88-vdW": -0.02, "HSE06-D3(BJ)": 0.17}, {"member": "Hacac [acetylacetone (enol)]", "note": "OH* + Hacac → acac* + H₂O.", "r²SCAN+rVV10": -0.24, "rev-vdW-DF2": 0.08, "optB88-vdW": -0.11, "HSE06-D3(BJ)": 0.12}, {"member": "Si(nPr)(OMe)₃ [trimethoxy(propyl)silane]", "note": "O–H* + Si(nPr)(OMe)₃ → O–Si(nPr)(OMe)₂* + MeOH.", "r²SCAN+rVV10": -0.16, "rev-vdW-DF2": 0.13, "optB88-vdW": -0.13, "HSE06-D3(BJ)": -0.13}, {"member": "SiMe₂(NMe₂)₂ [bis(dimethylamino)dimethylsilane]", "note": "O–H* + SiMe₂(NMe₂)₂ → O–SiMe₂(NMe₂)* + HNMe₂.", "r²SCAN+rVV10": -0.23, "rev-vdW-DF2": -0.03, "optB88-vdW": -0.26, "HSE06-D3(BJ)": -0.11}, {"member": "SiMe₃(NMe₂) [(dimethylamino)trimethylsilane]", "note": "O–H* + SiMe₃(NMe₂) → O–SiMe₃* + HNMe₂.", "r²SCAN+rVV10": -0.21, "rev-vdW-DF2": -0.08, "optB88-vdW": -0.28, "HSE06-D3(BJ)": -0.13}, {"member": "aniline", "note": "OH* + aniline → NHPh* + H₂O.", "r²SCAN+rVV10": -0.27, "rev-vdW-DF2": -0.1, "optB88-vdW": -0.21, "HSE06-D3(BJ)": -0.13}, {"member": "butanal", "note": "butanal → butanal*, bound by its C and its O, with one of the face's OH pulled off it and onto the C.", "r²SCAN+rVV10": 0.03, "rev-vdW-DF2": 0.22, "optB88-vdW": 0.12, "HSE06-D3(BJ)": 0.3}, {"member": "hexyne [3-hexyne]", "note": "O–H* + hexyne → O–(hexyne·H)*, with one of the face's O pulled off it and onto the C. Its top is that of an earlier step, on the one way that DFT traced back from its path's start, and another way might be lower.", "r²SCAN+rVV10": 0.44, "rev-vdW-DF2": 0.69, "optB88-vdW": 0.6, "HSE06-D3(BJ)": 1.14}, {"member": "pyridine", "note": "pyridine → C₅H₄N* + H*, by C–H scission. ", "r²SCAN+rVV10": 0.85, "rev-vdW-DF2": 0.98, "optB88-vdW": 0.92, "HSE06-D3(BJ)": 0.94}], "agreement": {"margin": 0.03, "all methods": {"on_each_member's_sign": {"agree": 6, "disagree": 3, "too_close_to_tell": 2}, "on_each_pair's_order": {"agree": 38, "disagree": 7, "too_close_to_tell": 10}}, "rev-vdW-DF2 against r²SCAN+rVV10": {"on_each_member's_sign": {"agree": 6, "disagree": 3, "too_close_to_tell": 2}, "on_each_pair's_order": {"agree": 44, "disagree": 1, "too_close_to_tell": 10}, "mean_difference": 0.204, "mean_absolute_difference_as_percent_of_the_mean_size": 57.3, "mean_absolute_difference_in_changes_between_members_as_percent_of_their_mean_size": 16.1}, "optB88-vdW against r²SCAN+rVV10": {"on_each_member's_sign": {"agree": 9, "disagree": 0, "too_close_to_tell": 2}, "on_each_pair's_order": {"agree": 44, "disagree": 3, "too_close_to_tell": 8}, "mean_difference": 0.0555, "mean_absolute_difference_as_percent_of_the_mean_size": 20.7, "mean_absolute_difference_in_changes_between_members_as_percent_of_their_mean_size": 15.1}, "HSE06-D3(BJ) against r²SCAN+rVV10": {"on_each_member's_sign": {"agree": 8, "disagree": 2, "too_close_to_tell": 1}, "on_each_pair's_order": {"agree": 41, "disagree": 2, "too_close_to_tell": 12}, "mean_difference": 0.192, "mean_absolute_difference_as_percent_of_the_mean_size": 54.0, "mean_absolute_difference_in_changes_between_members_as_percent_of_their_mean_size": 39.1}}}, {"quantity": "the fastest reaction's barrier from the bound molecule, in eV", "methods_and_checks": ["Plane-wave PAW DFT on slabs in the DFT code. Learned potentials proposed the structures, r²SCAN+rVV10 converged them, and any other method is a single point on those. Energies have no zero-point terms. The fastest of the searched reactions is taken for each member, by transition-state theory at 250 °C and 10 Pa, so its sort can change along the series. No rate can exceed the gas's collisions with a site. A star marks what is bound to the surface, and an amorphous face is one small patch, whose sites may not be typical. A product can fall back until its by-product leaves, or until a further step uses it up, which is assumed to take a second. An H atom that splits off an arriving molecule on a metal is assumed not to return. This method's transition states missed our check against measurements: r²SCAN+rVV10 put 18 of 19, mostly of small molecules on silicon and metals, lower against the gas than experiments do, and was off by 0.38 eV on average (76% of their mean size, or 3.7 decades in a rate at 250 °C), and rev-vdW-DF2 by 0.30 eV (59%). A second check judged r²SCAN+rVV10's mean errors by pass marks that we fixed beforehand. Its measurements are mostly of small molecules, and its desorptions mostly of weakly bound ones, near 200 K. The 55 free-energy barriers to desorption from metals were 22% off, mostly too high, which passes, but is no better than guessing one value for all (rev-vdW-DF2 was 30% off, mostly too low, and misses). Without Au and Ag r²SCAN+rVV10's error is 32%, which would miss. The 31 on bare oxides and graphite were 18% off, which passes (rev-vdW-DF2 was 29% off, and misses). The 20 prefactors of desorption were 1.5 decades off, mostly too high, which only just passes, but is no better than guessing one value for all. The 16 free-energy barriers to a first reaction on metals were 26% off, mostly too low, which misses (rev-vdW-DF2 was 26% off, mostly too low, and misses). The 14 free-energy barriers to a layer's decomposition on metals were 51% off, mostly too high, which misses, and is no better than guessing one value for all (rev-vdW-DF2 was 50% off, and misses). The worst was four times too high, in a perfect layer that left its fragments no free site, and 3 more layers gave no value. The 10 chances that a precursor reacts at a collision were 4.2 decades off, too high in 8, which misses, and is no better than guessing one value for all (rev-vdW-DF2 was 4.0 decades off, too high in 8, and misses). About half of those references are our estimates from the dose that saturates a face, whereas the calculation is for its best site. The 12 chances that H₂ or CH₄ reacts at a collision with a metal were 1.6 decades off, too high in 12, which passes (rev-vdW-DF2 was 1.0 decades off, too high in 10, and passes). The 43 full layers' densities were 27% off, which misses. On metals the outcome was right for 42 of 43 molecules that react on heating, and 18 of 27 that leave whole, which misses. Another 5 of its slowest cases hadn't ended. No rate was checked for a precursor of Mo, Ru or Hf, on a native oxide, or for any precursor on a layer. These are calculated steps on ideal slabs, and no forecast of whether or where a film grows, even where the methods agree. A rule that we built on such steps called 22 of 50 published cases of selective deposition rightly (44%), where always saying “no selectivity” gets 25."], "members": [{"member": "BuPO₃H₂ [butylphosphonic acid]", "note": "OH* + BuPO₃H₂ → O₂P(OH)Bu* + H₂O.", "r²SCAN+rVV10": 0.5, "rev-vdW-DF2": 0.49, "optB88-vdW": 0.52, "HSE06-D3(BJ)": 0.57}, {"member": "BuSH [butanethiol]", "note": "OH* + BuSH → SBu* + H₂O.", "r²SCAN+rVV10": 0.52, "rev-vdW-DF2": 0.56, "optB88-vdW": 0.61, "HSE06-D3(BJ)": 0.65}, {"member": "EtOH [ethanol]", "note": "OH* + EtOH → OEt* + H₂O. Its top is that of an earlier step, on the one way that DFT traced back from its path's start, and another way might be lower.", "r²SCAN+rVV10": 0.72, "rev-vdW-DF2": 0.74, "optB88-vdW": 0.74, "HSE06-D3(BJ)": 0.91}, {"member": "Hacac [acetylacetone (enol)]", "note": "OH* + Hacac → acac* + H₂O.", "r²SCAN+rVV10": 0.66, "rev-vdW-DF2": 0.83, "optB88-vdW": 0.81, "HSE06-D3(BJ)": 1.03}, {"member": "Si(nPr)(OMe)₃ [trimethoxy(propyl)silane]", "note": "O–H* + Si(nPr)(OMe)₃ → O–Si(nPr)(OMe)₂* + MeOH.", "r²SCAN+rVV10": 0.97, "rev-vdW-DF2": 1.05, "optB88-vdW": 1.04, "HSE06-D3(BJ)": 1.07}, {"member": "SiMe₂(NMe₂)₂ [bis(dimethylamino)dimethylsilane]", "note": "O–H* + SiMe₂(NMe₂)₂ → O–SiMe₂(NMe₂)* + HNMe₂.", "r²SCAN+rVV10": 0.84, "rev-vdW-DF2": 0.84, "optB88-vdW": 0.85, "HSE06-D3(BJ)": 0.99}, {"member": "SiMe₃(NMe₂) [(dimethylamino)trimethylsilane]", "note": "O–H* + SiMe₃(NMe₂) → O–SiMe₃* + HNMe₂.", "r²SCAN+rVV10": 0.76, "rev-vdW-DF2": 0.76, "optB88-vdW": 0.76, "HSE06-D3(BJ)": 0.92}, {"member": "aniline", "note": "OH* + aniline → NHPh* + H₂O.", "r²SCAN+rVV10": 0.64, "rev-vdW-DF2": 0.66, "optB88-vdW": 0.7, "HSE06-D3(BJ)": 0.84}, {"member": "butanal", "note": "butanal → butanal*, bound by its C and its O, with one of the face's OH pulled off it and onto the C.", "r²SCAN+rVV10": 0.78, "rev-vdW-DF2": 0.85, "optB88-vdW": 0.88, "HSE06-D3(BJ)": 1.05}, {"member": "hexyne [3-hexyne]", "note": "O–H* + hexyne → O–(hexyne·H)*, with one of the face's O pulled off it and onto the C. Its top is that of an earlier step, on the one way that DFT traced back from its path's start, and another way might be lower.", "r²SCAN+rVV10": 1.24, "rev-vdW-DF2": 1.33, "optB88-vdW": 1.41, "HSE06-D3(BJ)": 1.98}, {"member": "pyridine", "note": "pyridine → C₅H₄N* + H*, by C–H scission. ", "r²SCAN+rVV10": 1.62, "rev-vdW-DF2": 1.64, "optB88-vdW": 1.69, "HSE06-D3(BJ)": 1.73}], "agreement": {"margin": 0.03, "all methods": {"on_each_member's_sign": {"agree": 11, "disagree": 0}, "on_each_pair's_order": {"agree": 44, "disagree": 5, "too_close_to_tell": 6}}, "rev-vdW-DF2 against r²SCAN+rVV10": {"on_each_member's_sign": {"agree": 11, "disagree": 0}, "on_each_pair's_order": {"agree": 46, "disagree": 2, "too_close_to_tell": 7}, "mean_difference": 0.0455, "mean_absolute_difference_as_percent_of_the_mean_size": 5.6, "mean_absolute_difference_in_changes_between_members_as_percent_of_their_mean_size": 16.4}, "optB88-vdW against r²SCAN+rVV10": {"on_each_member's_sign": {"agree": 11, "disagree": 0}, "on_each_pair's_order": {"agree": 48, "disagree": 2, "too_close_to_tell": 5}, "mean_difference": 0.0691, "mean_absolute_difference_as_percent_of_the_mean_size": 8.2, "mean_absolute_difference_in_changes_between_members_as_percent_of_their_mean_size": 18.2}, "HSE06-D3(BJ) against r²SCAN+rVV10": {"on_each_member's_sign": {"agree": 11, "disagree": 0}, "on_each_pair's_order": {"agree": 44, "disagree": 5, "too_close_to_tell": 6}, "mean_difference": 0.226, "mean_absolute_difference_as_percent_of_the_mean_size": 26.9, "mean_absolute_difference_in_changes_between_members_as_percent_of_their_mean_size": 51.5}}}, {"quantity": "the fastest reaction's effective free-energy barrier G at 250 °C and 10 Pa, in eV, such that its rate for a site is (kT/h) exp(−G/kT)", "methods_and_checks": ["Plane-wave PAW DFT on slabs in the DFT code. Learned potentials proposed the structures, r²SCAN+rVV10 converged them, and any other method is a single point on those. Energies have no zero-point terms. The fastest of the searched reactions is taken for each member, by transition-state theory at 250 °C and 10 Pa, so its sort can change along the series. No rate can exceed the gas's collisions with a site. A star marks what is bound to the surface, and an amorphous face is one small patch, whose sites may not be typical. A product can fall back until its by-product leaves, or until a further step uses it up, which is assumed to take a second. An H atom that splits off an arriving molecule on a metal is assumed not to return. This method's transition states missed our check against measurements: r²SCAN+rVV10 put 18 of 19, mostly of small molecules on silicon and metals, lower against the gas than experiments do, and was off by 0.38 eV on average (76% of their mean size, or 3.7 decades in a rate at 250 °C), and rev-vdW-DF2 by 0.30 eV (59%). A second check judged r²SCAN+rVV10's mean errors by pass marks that we fixed beforehand. Its measurements are mostly of small molecules, and its desorptions mostly of weakly bound ones, near 200 K. The 55 free-energy barriers to desorption from metals were 22% off, mostly too high, which passes, but is no better than guessing one value for all (rev-vdW-DF2 was 30% off, mostly too low, and misses). Without Au and Ag r²SCAN+rVV10's error is 32%, which would miss. The 31 on bare oxides and graphite were 18% off, which passes (rev-vdW-DF2 was 29% off, and misses). The 20 prefactors of desorption were 1.5 decades off, mostly too high, which only just passes, but is no better than guessing one value for all. The 16 free-energy barriers to a first reaction on metals were 26% off, mostly too low, which misses (rev-vdW-DF2 was 26% off, mostly too low, and misses). The 14 free-energy barriers to a layer's decomposition on metals were 51% off, mostly too high, which misses, and is no better than guessing one value for all (rev-vdW-DF2 was 50% off, and misses). The worst was four times too high, in a perfect layer that left its fragments no free site, and 3 more layers gave no value. The 10 chances that a precursor reacts at a collision were 4.2 decades off, too high in 8, which misses, and is no better than guessing one value for all (rev-vdW-DF2 was 4.0 decades off, too high in 8, and misses). About half of those references are our estimates from the dose that saturates a face, whereas the calculation is for its best site. The 12 chances that H₂ or CH₄ reacts at a collision with a metal were 1.6 decades off, too high in 12, which passes (rev-vdW-DF2 was 1.0 decades off, too high in 10, and passes). The 43 full layers' densities were 27% off, which misses. On metals the outcome was right for 42 of 43 molecules that react on heating, and 18 of 27 that leave whole, which misses. Another 5 of its slowest cases hadn't ended. No rate was checked for a precursor of Mo, Ru or Hf, on a native oxide, or for any precursor on a layer. These are calculated steps on ideal slabs, and no forecast of whether or where a film grows, even where the methods agree. A rule that we built on such steps called 22 of 50 published cases of selective deposition rightly (44%), where always saying “no selectivity” gets 25."], "members": [{"member": "BuPO₃H₂ [butylphosphonic acid]", "note": "OH* + BuPO₃H₂ → O₂P(OH)Bu* + H₂O. In r²SCAN+rVV10 that rate is 10^4.3 s⁻¹.", "r²SCAN+rVV10": 0.91, "rev-vdW-DF2": 0.91, "optB88-vdW": 0.91, "HSE06-D3(BJ)": 0.91}, {"member": "BuSH [butanethiol]", "note": "OH* + BuSH → SBu* + H₂O. In r²SCAN+rVV10 that rate is 10^1.4 s⁻¹.", "r²SCAN+rVV10": 1.21, "rev-vdW-DF2": 1.36, "optB88-vdW": 1.24, "HSE06-D3(BJ)": 1.25}, {"member": "EtOH [ethanol]", "note": "OH* + EtOH → OEt* + H₂O. Its top is that of an earlier step, on the one way that DFT traced back from its path's start, and another way might be lower. In r²SCAN+rVV10 that rate is 10^-0.2 s⁻¹.", "r²SCAN+rVV10": 1.37, "rev-vdW-DF2": 1.49, "optB88-vdW": 1.4, "HSE06-D3(BJ)": 1.59}, {"member": "Hacac [acetylacetone (enol)]", "note": "OH* + Hacac → acac* + H₂O. In r²SCAN+rVV10 that rate is 10^1.0 s⁻¹.", "r²SCAN+rVV10": 1.25, "rev-vdW-DF2": 1.57, "optB88-vdW": 1.38, "HSE06-D3(BJ)": 1.61}, {"member": "Si(nPr)(OMe)₃ [trimethoxy(propyl)silane]", "note": "O–H* + Si(nPr)(OMe)₃ → O–Si(nPr)(OMe)₂* + MeOH. In r²SCAN+rVV10 that rate is 10^-3.9 s⁻¹.", "r²SCAN+rVV10": 1.76, "rev-vdW-DF2": 2.05, "optB88-vdW": 1.79, "HSE06-D3(BJ)": 1.8}, {"member": "SiMe₂(NMe₂)₂ [bis(dimethylamino)dimethylsilane]", "note": "O–H* + SiMe₂(NMe₂)₂ → O–SiMe₂(NMe₂)* + HNMe₂. In r²SCAN+rVV10 that rate is 10^-1.9 s⁻¹.", "r²SCAN+rVV10": 1.55, "rev-vdW-DF2": 1.76, "optB88-vdW": 1.53, "HSE06-D3(BJ)": 1.68}, {"member": "SiMe₃(NMe₂) [(dimethylamino)trimethylsilane]", "note": "O–H* + SiMe₃(NMe₂) → O–SiMe₃* + HNMe₂. In r²SCAN+rVV10 that rate is 10^-0.8 s⁻¹.", "r²SCAN+rVV10": 1.43, "rev-vdW-DF2": 1.56, "optB88-vdW": 1.37, "HSE06-D3(BJ)": 1.51}, {"member": "aniline", "note": "OH* + aniline → NHPh* + H₂O. In r²SCAN+rVV10 that rate is 10^1.9 s⁻¹.", "r²SCAN+rVV10": 1.15, "rev-vdW-DF2": 1.32, "optB88-vdW": 1.21, "HSE06-D3(BJ)": 1.29}, {"member": "butanal", "note": "butanal → butanal*, bound by its C and its O, with one of the face's OH pulled off it and onto the C. No value is given, since a reaction is crossed far faster than any lasts, so that the rate would rest on what happens next."}, {"member": "hexyne [3-hexyne]", "note": "O–H* + hexyne → O–(hexyne·H)*, with one of the face's O pulled off it and onto the C. Its top is that of an earlier step, on the one way that DFT traced back from its path's start, and another way might be lower. In r²SCAN+rVV10 that rate is 10^-5.9 s⁻¹.", "r²SCAN+rVV10": 1.96, "rev-vdW-DF2": 2.21, "optB88-vdW": 2.12, "HSE06-D3(BJ)": 2.65}, {"member": "pyridine", "note": "pyridine → C₅H₄N* + H*, by C–H scission. No value is given, since a reaction is crossed far faster than any lasts, so that the rate would rest on what happens next."}], "agreement": {"margin": 0.05, "all methods": {"on_each_member's_sign": {"agree": 9, "disagree": 0}, "on_each_pair's_order": {"agree": 31, "disagree": 3, "too_close_to_tell": 2}}, "rev-vdW-DF2 against r²SCAN+rVV10": {"on_each_member's_sign": {"agree": 9, "disagree": 0}, "on_each_pair's_order": {"agree": 32, "disagree": 1, "too_close_to_tell": 3}, "mean_difference": 0.182, "mean_absolute_difference_as_percent_of_the_mean_size": 13.0, "mean_absolute_difference_in_changes_between_members_as_percent_of_their_mean_size": 30.3}, "optB88-vdW against r²SCAN+rVV10": {"on_each_member's_sign": {"agree": 9, "disagree": 0}, "on_each_pair's_order": {"agree": 31, "disagree": 0, "too_close_to_tell": 5}, "mean_difference": 0.04, "mean_absolute_difference_as_percent_of_the_mean_size": 4.1, "mean_absolute_difference_in_changes_between_members_as_percent_of_their_mean_size": 21.0}, "HSE06-D3(BJ) against r²SCAN+rVV10": {"on_each_member's_sign": {"agree": 9, "disagree": 0}, "on_each_pair's_order": {"agree": 31, "disagree": 2, "too_close_to_tell": 3}, "mean_difference": 0.189, "mean_absolute_difference_as_percent_of_the_mean_size": 13.5, "mean_absolute_difference_in_changes_between_members_as_percent_of_their_mean_size": 60.1}}}]}